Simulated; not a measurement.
{"material": "amorphous SiO₂/largely crystalline HfO₂ with an oxide layer of Na", "family": "dipole layers between amorphous silica and largely crystalline hafnia", "design": {"dopant": "Na", "codopant": null, "share": 50}, "added_cations_1e14_per_cm2": {"Na": 7.26}, "method": "Learned potentials made this structure. NEP89 quenched the two films, and PET-MAD relaxed them, and then, with every mass set to 25 u, melted the middle of the stack at 5000 K, held it at 3200 K for 4.5 ps, cooled it to 1400 K in 9 ps and then to 100 K, and relaxed it. r²SCAN at 500 eV (PAW, Γ point, dipole correction) then relaxed it for up to 12 steps, towards 0.12 eV/Å. Atoms tagged 0 stayed where the potentials put them, and those tagged 2 moved as one body. The undoped stacks' and crystalline oxides' values were calculated beforehand in the DFT code, with the same PAW files. A threshold shift is the vacuum step of a blank, which is the same stack with a layer of HfO₂, less this stack's.", "check_against_measurements": "This method missed its check: for six elements, differences between mean shifts were 0.32 V off, where 0.25 was allowed and predicting no change gives 0.44. That supports a large change's direction, and not its size. The other quantities are unchecked. No measured shift was compared for Na.", "limits": "There is no silicon channel, gate metal or fixed charge, and the layer was put at the interface by hand. The potentials have no explicit long-range electrostatics. PET-MAD's energies favour large dipoles more than r²SCAN's do, so it probably exaggerates differences between layers. The slab's free faces can set its gap. The melt's height is fixed by an assumed volume for each oxide, which the added thickness mostly repeats.", "note": "This is one small glass. Its step scatters from glass to glass by 0.6 to 1.2 V, depending on the layer, so only the mean of many is a prediction. A state's shares are as the DFT code divides it among the atoms, and another division would give other shares.", "zero_of_the_shifts": "The blank only adds HfO₂ to HfO₂, which should shift nothing, yet its vacuum step lies 0.26 ± 0.05 V from that of the stack with no layer, for an unknown cause. So the zero of these shifts is unsure by about that much, and those from the blank were mostly more negative than the measured ones.", "threshold_shift_of_all_cells_V": {"mean": -1.595, "standard_error": 0.097, "cells": 127, "mean_from_the_stack_with_no_layer": -1.33}, "r2SCAN": {"vacuum_step_hafnia_less_silica_eV": 0.562, "slab_gap_eV": 3.307, "highest_filled_state_shares": {"O": 0.94, "Si": 0.0, "Hf": 0.06, "Na": 0.0}, "lowest_empty_state_shares": {"O": 0.66, "Si": 0.27, "Hf": 0.0, "Na": 0.06}, "threshold_shift_V": -1.589, "largest_force_left_eV_per_angstrom": 0.101, "dopants": {"Na": {"effective_coordination_number": 4.27, "oxygen_bond_angstrom": 2.376, "share_of_its_oxygens_on_Si": 0.69, "share_of_its_oxygens_on_Hf": 0.41}}, "Si_O_Si_bridges": 43, "oxygens_on_one_Si": 10, "O_O_bonds": 0}, "structure_from_the_learned_potentials": {"cell_angstrom": [10.5, 10.5, 28.0], "elements": "O Si O Si O O O O O O Si O Si O O O O Si O Si O O O Si O O Si O O O O Si Si Si O O Si O Si O O O O O O O Si Si Si O Si O Si Si O Si O O O O Si O Si Si O O O O O O Si O O Hf O O O O O O O Hf O O Hf O O Hf Hf Hf Hf O O O O O Hf O O O O O Hf O Hf Hf Hf O Hf O Hf Hf O O O Hf O Hf Hf O O O O Hf O O O O O O Hf O O Hf O O Hf O O Hf Hf O O O Na Na O Na O O Na Na Na O Na Na", "tags": "100011000101101101011011100110011111000111001110001001111000010000000100112112122211122211122211212112212121122112112112212212222112221121122211111111111111", "positions_angstrom": [[1.036, 1.836, 10.798], [8.499, 0.38, 6.517], [6.005, 5.307, 8.109], [9.253, 5.872, 7.052], [6.601, 3.485, 10.244], [9.712, 5.835, 10.677], [2.183, 1.842, 8.298], [8.112, 10.235, 7.96], [0.698, 2.908, 6.378], [6.163, 9.054, 9.431], [9.8, 2.844, 7.225], [1.46, 3.996, 9.387], [1.039, 2.427, 9.278], [5.594, 0.103, 7.491], [2.645, 6.084, 10.444], [2.484, 10.089, 13.142], [1.512, 9.627, 7.966], [6.363, 8.22, 10.824], [10.091, 1.973, 8.561], [9.007, 7.146, 9.961], [4.226, 4.213, 9.587], [7.318, 10.379, 5.505], [6.988, 0.988, 9.851], [2.79, 4.518, 10.211], [6.686, 9.046, 12.112], [7.854, 5.862, 6.22], [1.434, 7.113, 6.203], [1.286, 0.489, 15.322], [2.84, 8.561, 9.943], [1.994, 0.681, 5.937], [9.397, 4.352, 7.591], [7.305, 3.586, 13.389], [2.403, 0.859, 14.231], [1.321, 2.913, 12.073], [2.812, 7.638, 12.509], [4.876, 1.595, 11.398], [5.011, 2.874, 6.302], [5.503, 6.865, 6.002], [4.252, 7.87, 6.01], [7.411, 7.0, 10.449], [3.838, 1.321, 14.654], [7.245, 2.202, 12.411], [9.069, 6.907, 8.316], [4.816, 9.271, 5.294], [9.554, 8.518, 10.493], [4.949, 7.317, 10.984], [9.631, 5.224, 12.17], [2.5, 8.381, 8.358], [2.096, 2.129, 6.693], [8.59, 2.023, 6.495], [3.339, 7.411, 11.022], [5.71, 4.23, 5.721], [5.738, 3.947, 8.986], [2.789, 8.607, 13.834], [9.373, 8.427, 15.445], [6.354, 1.981, 11.035], [2.667, 3.74, 11.645], [1.685, 7.072, 7.822], [0.053, 6.23, 6.084], [9.991, 10.393, 6.211], [1.025, 9.971, 6.436], [9.94, 6.322, 13.308], [6.66, 10.376, 8.673], [6.28, 5.552, 6.508], [3.852, 8.416, 7.477], [5.303, 1.534, 5.42], [3.381, 3.003, 6.268], [5.571, 2.79, 7.847], [1.128, 8.597, 5.608], [0.113, 3.922, 12.24], [5.718, 0.02, 5.868], [2.946, 6.941, 5.517], [1.441, 1.974, 18.107], [9.873, 6.259, 18.535], [6.452, 9.021, 20.886], [8.266, 5.054, 18.994], [2.962, 9.795, 17.094], [6.45, 3.774, 20.888], [4.445, 2.114, 18.501], [8.202, 3.448, 22.698], [8.202, 8.699, 22.699], [4.7, 4.888, 21.181], [1.342, 5.351, 15.556], [1.14, 10.147, 19.041], [10.122, 1.136, 18.552], [9.951, 9.022, 20.883], [1.208, 1.006, 22.646], [8.2, 10.137, 21.173], [1.027, 9.388, 16.547], [2.902, 0.737, 18.592], [8.031, 9.02, 16.887], [9.954, 1.047, 20.692], [4.702, 1.006, 22.645], [2.948, 3.775, 20.888], [9.479, 2.693, 17.502], [6.603, 7.958, 15.962], [4.702, 10.136, 21.174], [6.366, 10.286, 16.894], [1.199, 3.446, 22.706], [0.698, 7.409, 17.26], [6.433, 5.14, 16.91], [6.451, 6.298, 20.696], [2.95, 7.552, 22.278], [6.721, 2.612, 17.482], [2.95, 2.299, 22.273], [10.429, 6.694, 15.226], [9.951, 2.301, 22.274], [3.72, 6.98, 16.67], [4.794, 8.688, 16.692], [1.196, 8.699, 22.7], [1.201, 4.886, 21.181], [8.152, 3.876, 16.729], [4.189, 8.68, 14.596], [2.953, 1.052, 20.686], [8.145, 0.125, 18.991], [2.325, 5.751, 17.204], [4.697, 3.446, 22.702], [6.524, 6.396, 18.58], [4.977, 3.777, 17.602], [9.954, 3.771, 20.887], [8.194, 1.009, 22.643], [1.103, 5.254, 18.85], [1.207, 6.258, 22.65], [1.2, 10.138, 21.173], [5.47, 7.945, 18.398], [2.956, 6.302, 20.694], [2.949, 9.026, 20.891], [9.95, 6.298, 20.696], [8.203, 6.258, 22.651], [1.518, 8.209, 14.793], [6.286, 0.918, 18.549], [6.449, 1.048, 20.687], [4.702, 8.695, 22.699], [6.452, 7.55, 22.278], [8.316, 7.658, 18.333], [5.892, 4.309, 13.541], [9.951, 7.554, 22.275], [4.717, 10.258, 19.113], [4.896, 5.084, 19.046], [6.449, 2.3, 22.271], [8.203, 4.888, 21.178], [4.701, 6.255, 22.656], [3.314, 4.1, 16.693], [9.329, 5.592, 16.579], [8.806, 8.527, 12.884], [1.165, 2.944, 16.118], [8.161, 4.639, 12.451], [9.414, 0.089, 9.944], [9.82, 10.282, 17.092], [8.061, 3.339, 14.797], [6.203, 5.429, 11.586], [5.557, 6.148, 14.993], [4.184, 3.01, 13.301], [1.654, 2.09, 13.373], [3.152, 0.283, 10.965], [5.471, 10.448, 13.565]]}, "structure_after_r2SCAN": {"cell_angstrom": [10.5, 10.5, 28.0], "elements": "O Si O Si O O O O O O Si O Si O O O O Si O Si O O O Si O O Si O O O O Si Si Si O O Si O Si O O O O O O O Si Si Si O Si O Si Si O Si O O O O Si O Si Si O O O O O O Si O O Hf O O O O O O O Hf O O Hf O O Hf Hf Hf Hf O O O O O Hf O O O O O Hf O Hf Hf Hf O Hf O Hf Hf O O O Hf O Hf Hf O O O O Hf O O O O O O Hf O O Hf O O Hf O O Hf Hf O O O Na Na O Na O O Na Na Na O Na Na", "tags": "100011000101101101011011100110011111000111001110001001111000010000000100112112122211122211122211212112212121122112112112212212222112221121122211111111111111", "positions_angstrom": [[1.113, 1.741, 10.776], [8.499, 0.38, 6.517], [6.005, 5.307, 8.109], [9.253, 5.872, 7.052], [6.631, 3.482, 10.209], [9.738, 5.668, 10.532], [2.183, 1.842, 8.298], [8.112, 10.235, 7.96], [0.698, 2.908, 6.378], [6.222, 9.029, 9.42], [9.8, 2.844, 7.225], [1.458, 3.96, 9.397], [1.044, 2.392, 9.29], [5.594, 0.103, 7.491], [2.676, 6.052, 10.359], [2.711, 9.918, 13.179], [1.512, 9.627, 7.966], [6.416, 8.175, 10.805], [10.091, 1.973, 8.561], [9.064, 7.062, 9.962], [4.223, 4.182, 9.561], [7.318, 10.379, 5.505], [6.991, 0.982, 9.814], [2.794, 4.475, 10.207], [6.745, 8.979, 12.108], [7.854, 5.862, 6.22], [1.434, 7.113, 6.203], [1.398, 0.307, 15.282], [2.867, 8.537, 9.933], [1.994, 0.681, 5.937], [9.397, 4.352, 7.591], [7.365, 3.448, 13.257], [2.555, 0.689, 14.247], [1.399, 2.791, 12.073], [2.901, 7.49, 12.466], [4.822, 1.659, 11.248], [5.011, 2.874, 6.302], [5.503, 6.865, 6.002], [4.252, 7.87, 6.01], [7.47, 6.956, 10.45], [3.974, 1.19, 14.707], [7.266, 2.079, 12.294], [9.069, 6.907, 8.316], [4.816, 9.271, 5.294], [9.656, 8.409, 10.511], [5.002, 7.272, 10.904], [9.681, 5.055, 12.031], [2.5, 8.381, 8.358], [2.096, 2.129, 6.693], [8.59, 2.023, 6.495], [3.39, 7.351, 10.968], [5.71, 4.23, 5.721], [5.738, 3.947, 8.986], [2.954, 8.401, 13.83], [9.174, 8.004, 15.199], [6.328, 1.97, 10.967], [2.681, 3.718, 11.647], [1.685, 7.072, 7.822], [0.053, 6.23, 6.084], [9.991, 10.393, 6.211], [1.025, 9.971, 6.436], [10.05, 6.195, 13.085], [6.66, 10.376, 8.673], [6.28, 5.552, 6.508], [3.852, 8.416, 7.477], [5.303, 1.534, 5.42], [3.381, 3.003, 6.268], [5.571, 2.79, 7.847], [1.128, 8.597, 5.608], [0.121, 3.724, 12.193], [5.718, 0.02, 5.868], [2.946, 6.941, 5.517], [1.469, 1.703, 17.983], [9.912, 5.863, 18.222], [6.525, 8.511, 20.492], [8.292, 4.595, 18.57], [3.073, 9.542, 16.809], [6.523, 3.264, 20.493], [4.575, 1.739, 18.219], [8.276, 2.938, 22.304], [8.275, 8.19, 22.305], [4.773, 4.378, 20.787], [1.391, 5.069, 15.28], [1.219, 9.733, 18.59], [10.18, 0.78, 18.222], [10.024, 8.512, 20.488], [1.282, 0.496, 22.252], [8.274, 9.627, 20.778], [1.158, 9.077, 16.466], [2.987, 0.507, 18.244], [8.136, 8.663, 16.789], [10.027, 0.538, 20.297], [4.776, 0.496, 22.251], [3.022, 3.265, 20.494], [9.546, 2.307, 17.182], [6.575, 7.324, 16.405], [4.776, 9.626, 20.779], [6.44, 9.85, 16.525], [1.272, 2.936, 22.312], [0.701, 7.091, 17.033], [6.446, 4.704, 16.504], [6.524, 5.788, 20.302], [3.024, 7.042, 21.883], [6.799, 2.179, 17.092], [3.024, 1.789, 21.879], [10.504, 6.45, 15.018], [10.025, 1.792, 21.88], [3.681, 6.672, 16.475], [4.784, 8.325, 16.908], [1.27, 8.189, 22.306], [1.274, 4.377, 20.786], [8.215, 3.563, 16.516], [4.359, 8.339, 14.577], [3.027, 0.542, 20.291], [8.193, -0.361, 18.584], [2.392, 5.336, 16.951], [4.77, 2.936, 22.307], [6.537, 6.058, 18.147], [5.045, 3.354, 17.159], [10.028, 3.261, 20.493], [8.267, 0.499, 22.249], [1.122, 4.796, 18.497], [1.28, 5.749, 22.255], [1.273, 9.628, 20.778], [5.128, 7.308, 18.538], [3.029, 5.792, 20.299], [3.023, 8.516, 20.497], [10.024, 5.788, 20.302], [8.276, 5.748, 22.257], [1.597, 8.007, 14.677], [6.367, 0.546, 18.171], [6.523, 0.539, 20.293], [4.776, 8.186, 22.305], [6.525, 7.04, 21.884], [8.403, 7.286, 18.242], [5.948, 4.158, 13.439], [10.025, 7.044, 21.881], [4.806, 9.8, 18.633], [4.972, 4.572, 18.645], [6.522, 1.791, 21.877], [8.276, 4.378, 20.784], [4.775, 5.745, 22.261], [3.32, 3.7, 16.355], [9.389, 5.263, 16.266], [8.895, 8.383, 12.843], [1.086, 2.69, 15.941], [8.193, 4.527, 12.317], [9.374, 0.01, 10.044], [9.875, 9.931, 16.755], [8.206, 3.099, 14.569], [6.235, 5.402, 11.591], [5.438, 6.016, 14.853], [4.205, 2.89, 13.294], [1.831, 1.919, 13.315], [3.205, 0.202, 11.041], [5.69, 10.166, 13.988]]}, "run_times": ["melt and quench of 2 cells with the learned potential PET-MAD, 64 runs (156 atoms): 2,113 to 5,849 s each on 4 vCPUs (AMD EPYC, Intel Xeon).", "r²SCAN relaxation, 127 runs (156 atoms): 108 to 734 s each on 16 vCPUs (AMD EPYC, Intel Xeon).", "HSE06 single point, 4 runs (156 atoms): 373 to 751 s each on 16 vCPUs (AMD EPYC, Intel Xeon)."]}